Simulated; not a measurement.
{"material": "amorphous Si₇₉Al₂₁ oxynitride with 60% N", "nominal_atomic_percent": {"Al": 8.54, "N": 35.59, "O": 23.72, "Si": 32.14}, "how_its_cells_were_made": "The learned potential PET-MAD-S 1.6 cooled 6 melts of about 98 atoms (starting temperature 3800 to 4400 K) at 83 to 96 K/ps, with its pressure corrected to DFT's, to 45% of their starting temperature, and then to 300 K in a few ps. VASP, in r²SCAN+rVV10 without spin, then relaxed each glass's atoms and volume at 0 K. Springs kept the hot anions from pairing. So fast a quench leaves more disorder than a real glass has, and the composition may really crystallise or unmix.", "cell": "Number 6 of 6. One cell's values scatter about the glass's.", "atoms_in_the_cell": {"Al": 8, "N": 34, "O": 23, "Si": 31}, "structure": {"method": "A learned potential's quench, last relaxed in r²SCAN+rVV10 by our DFT code.", "cubic_cell_side_angstrom": 10.306, "positions_angstrom": {"Al": [[0.25, 1.79, 6.17], [5.0, 6.79, 1.73], [7.48, 5.55, 0.82], [4.32, 6.74, 4.93], [8.33, 0.66, 2.94], [1.1, 3.97, 0.62], [3.86, 1.96, 10.26], [6.78, 8.39, 3.15]], "N": [[5.1, 2.71, 1.07], [5.93, 0.49, 10.21], [1.11, 1.57, 7.84], [0.39, 3.49, 5.37], [8.13, 4.27, 4.63], [0.91, 0.23, 5.24], [8.95, 9.49, 6.81], [3.3, 2.24, 6.03], [5.83, 5.82, 5.5], [7.41, 2.74, 9.51], [7.13, 10.25, 4.44], [3.32, 6.08, 1.73], [7.0, 0.91, 7.46], [7.71, 9.06, 9.36], [3.76, 7.44, 6.58], [8.68, 3.6, 7.45], [3.89, 2.01, 8.44], [10.15, 3.12, 9.91], [0.16, 6.76, 3.23], [1.8, 8.22, 0.19], [3.73, 3.87, 3.45], [3.92, 4.8, 7.16], [1.2, 4.37, 2.53], [1.86, 1.95, 3.53], [4.91, 1.79, 3.81], [9.52, 6.08, 5.97], [3.45, 6.38, 9.27], [8.84, 4.84, 1.83], [5.0, 8.09, 0.32], [0.88, 5.88, 0.43], [5.95, 3.49, 7.1], [10.0, 7.49, 8.5], [6.46, 4.37, 2.85], [5.32, 9.63, 2.56]], "O": [[2.2, 2.67, 0.08], [5.4, 9.18, 7.88], [8.86, 1.52, 5.68], [9.49, 2.68, 3.1], [0.97, 8.07, 6.3], [3.46, 0.17, 0.54], [8.36, 5.33, 9.62], [0.9, 0.46, 0.06], [9.54, 8.11, 0.68], [7.52, 2.0, 1.94], [5.98, 6.29, 8.22], [7.81, 9.54, 1.95], [5.34, 7.18, 3.41], [9.99, 0.29, 2.82], [2.99, 9.97, 7.31], [4.67, 9.66, 5.28], [1.98, 9.76, 2.49], [7.72, 6.86, 3.95], [2.8, 6.13, 4.37], [7.27, 7.28, 1.43], [1.5, 5.83, 7.56], [5.72, 5.68, 0.41], [9.38, 8.57, 4.59]], "Si": [[5.13, 3.21, 2.72], [7.84, 0.35, 6.03], [6.57, 2.03, 0.52], [5.11, 6.72, 9.54], [4.25, 3.13, 7.2], [6.87, 5.37, 4.29], [6.42, 10.15, 8.69], [3.36, 2.41, 4.32], [10.31, 5.63, 2.13], [2.74, 5.2, 3.06], [2.74, 1.26, 7.37], [8.78, 3.82, 9.21], [5.41, 0.18, 4.03], [8.86, 8.68, 8.22], [1.1, 0.39, 3.54], [4.19, 9.05, 6.75], [7.23, 2.62, 7.76], [0.34, 6.78, 7.03], [0.33, 7.41, 10.08], [1.94, 9.78, 0.86], [3.1, 6.19, 7.58], [0.02, 9.22, 5.71], [8.19, 3.71, 2.94], [0.91, 1.88, 9.49], [4.97, 9.69, 0.92], [8.01, 8.56, 0.71], [5.6, 5.18, 7.02], [2.54, 6.67, 0.39], [0.64, 3.15, 3.72], [9.36, 6.96, 4.4], [9.27, 4.32, 5.91]]}}, "density": {"method": "The volume that VASP's r²SCAN+rVV10 gave after the learned potential's quench.", "known_error": "It was 4% from the measured density (root mean square) in 45 oxide glasses and dense films.", "g_per_cm3": 2.93}, "thermal_conductivity": {"method": "Calculated by the harmonic theory of Allen and Feldman, in r²SCAN+rVV10 without spin, by our plane-wave PAW DFT code. That relaxed the cell's atoms again at its volume, to 0.003 eV/Å, and found its force constants by perturbation theory, at 500 eV and Γ. They were interpolated to 4×4×4 wavevectors, with the long-ranged forces of the Born charges. A mode's diffusivity sums its couplings to the others by the heat flux, and we gave that sum's delta function a Gaussian's standard deviation of 1.8 meV, which is four spacings of the lower half of the modes. The modes have Bose–Einstein statistics, and the structure is frozen at every temperature. Anharmonicity, the long free paths of sound waves, any electrons' heat and a film's interfaces are left out.", "known_error": "It usually reads low, and it failed its check on films. For about 55 bulk oxide glasses at room temperature, it gave a median 0.8 of the measured value, and 0.65 to 1.1 for eight in ten. About a quarter of those were measured as diffusivities, which we multiplied by our own heat capacities. For 19 oxide and nitride films the median was 0.8 too, but that range was 0.5 to 1.6, and it predicted the changes between one laboratory's films no better than assuming none. In–Zn and In–Ga–Zn oxides read 0.45 to 0.75, and no oxide of Hf or Zr could be checked. Other temperatures are nearly unchecked, and the cold values can be much lower still, as Si₃N₄'s was at 100 K.", "at_300_k_w_per_m_k": 1.32, "along_x_y_and_z_at_300_k_w_per_m_k": [1.31, 1.28, 1.38], "by_temperature_w_per_m_k": {"100 K": 0.498, "150 K": 0.795, "200 K": 1.02, "250 K": 1.19, "300 K": 1.32, "400 K": 1.5, "500 K": 1.6, "600 K": 1.67}}, "dielectric_response": {"method": "Perturbation theory in r²SCAN+rVV10 by our DFT code, on a shifted 2×2×2 mesh, with the ions' part from the harmonic modes at Γ. One soft mode can dominate that part in a cell.", "known_error": "These weren't themselves checked against measurements. In 356 oxide cells both constants were a median 2% above those of a method in VASP, whose static constant erred by about 25% against measured oxides. That one was 1.6 to 1.8 times too high for five of nine films with much La or Zr, and only 0.4 to 0.6 of the four highest measured constants, those of Nb₂O₅, SrTa₂O₆, LaLuO₃ and a bismuth borate.", "electronic_dielectric_constant": 3.44, "static_dielectric_constant": 8.15, "mean_born_charges_e": {"Al": 2.9, "N": -2.31, "O": -1.95, "Si": 3.23}}, "run_times": ["r²SCAN+rVV10 relaxation, perturbation theory with a field and Allen–Feldman sums in our DFT code (96 atoms): 336 s on 16 vCPUs (AMD EPYC)."]}